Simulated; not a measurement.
{"formula": "SmBr3", "space_group": "Cmcm", "property": "orbital make-up of the electronic states", "method": {"name": "r²SCAN+rVV10, with Löwdin's projections of the states", "program": "our DFT code", "known_error": "In our tests on 61 crystals, our DFT code and VASP agreed within 0.05 eV on a centre and 1 point on a share nine times in ten, but another choice of orbitals often changes a share by 10 to 60% of itself, and typically moves a centre by 0.1 eV, or by 0.3 for an early metal's d and 0.7 for a metal's p."}, "notes": ["Our DFT code projects the states on free atoms' orbitals, made orthogonal by Löwdin's method, and our own script averages over energy, so counts and shares are approximate.", "A shell's centre is the mean energy of the middle 80% of its filled states, over all its element's atoms, and its marks are the means around their 10% and 90% points. Its count includes its share of the bonds, so a formally empty shell has one too.", "Energies are from the valence-band top, and states are counted down to −17 eV. A shell may have gaps between its marks, so its centre is a mean and needn't be a level. Weight in a distant band can pull a mark far out, and the centre too.", "The shares of the highest filled and the lowest empty state are means over any states that are degenerate with them. Those within 0.3 eV can differ, since a flatter band nearby can outweigh that state.", "The rest of the states lies in shells that aren't named, such as most elements' outer s, or in no orbital, as between the atoms. Most metals' empty p shells aren't projected on, so their neighbours' counts and shares take in part of that weight.", "The d shell of Sm is wide enough to take in part of the neighbours' states, so its weight in the filled states can be too high.", "These states are calculated without spin–orbit coupling, which would split Br 4p.", "The remaining notes are on the crystal's structure and ground state.", "Only estimates put some other structures of this formula higher, so one may still be lower. They rest partly on a stored DFT result in VASP's r²SCAN+rVV10, shifted by a fit to the scale of our DFT code's r²SCAN+rVV10, and partly on a structure that a learned potential relaxed, and DFT didn't.", "Sm is calculated as trivalent, with its 4f electrons held in the core, so their moment and levels are left out. Its PAW file is pslibrary's, regenerated with an added f projector that was set by agreement with VASP.", "Sm's empty 4f level may really lie below the conduction band, and narrow the gap.", "The gap in r²SCAN+rVV10 is usually too narrow, unless a real 4f level lies inside it."], "structure": {"cell": {"a": 4.03, "b": 12.712, "c": 9.103}, "sites": [["Sm", "4c", 0, 0.2428, 0.25], ["Br", "4c", 0, 0.582, 0.25], ["Br", "8f", 0, 0.1458, 0.5657]], "relaxed_in": "r²SCAN+rVV10", "starting_structure": "a calculated one from the Materials Project"}, "values": {"filled_shells": {"Sm 5d": {"electrons_per_atom": 1.7, "centre_eV": null, "lower_mark_eV": null, "upper_mark_eV": -1.1}, "Br 4p": {"electrons_per_atom": 5.3, "centre_eV": -1.91, "lower_mark_eV": -3.4, "upper_mark_eV": -0.7}}, "shares_within_0.3_eV_of_the_valence_band_top_percent": {"Br 4p": 97, "Sm 5d": 1, "the rest": 1}, "shares_within_0.3_eV_of_the_conduction_band_bottom_percent": {"Sm 5d": 80, "Br 4p": 13, "the rest": 7}, "shares_of_the_highest_filled_state_percent": {"Br 4p": 98, "Sm 5d": 1, "the rest": 1}, "shares_of_the_lowest_empty_state_percent": {"Sm 5d": 81, "Br 4p": 13, "the rest": 6}}, "ground_state": {"method": "r²SCAN+rVV10", "program": "our DFT code", "energy_above_hull_meV_per_atom": 0, "magnetic_order_without_4f_moments": "none"}, "notes_on_the_results": {"notes": ["Part of Sm 5d lies far down, among the s bands, which pull its lower mark down to −12.6 eV, and can pull its centre too, which comes out at −3.25 eV, so neither is given as a value."]}, "run_times": {"this_property": ["Our DFT code, r²SCAN+rVV10 single point with density of states (8 atoms, 147 k-points, 1,350-point k-mesh for the density of states): 23 s on 16 vCPUs (AMD EPYC)."]}}